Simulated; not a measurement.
{"formula": "Th2N2Se", "space_group": "P-3m1", "property": "effective masses", "method": {"name": "r²SCAN without spin–orbit coupling or phonons, as the bare bands' conductivity masses, averaged over each edge's carriers at 300 K", "program": "The DFT code and BoltzTraP2 26.3.1", "known_error": "We have no test on the bands of thorium, whose masses depend strongly on the functional."}, "notes": ["A carrier's mass is the harmonic mean over directions.", "The distance to the next band is the least at one k-point, among the states within 0.1 eV of the edge.", "Values are capped at 50 mₑ. A heavier mass is only rough, and the interpolation's noise can make it far too light.", "In reality an actinide's 5f bands are much changed by spin–orbit coupling and by correlation, which are left out, so the figures for any edge that is made of them are only a rough guide.", "The remaining notes are on the crystal's structure and ground state.", "The gap in r²SCAN is typically 20 to 30% too narrow, by our tests."], "caution": "Some of these results are doubtful; see the notes after them.", "structure": {"cell": {"a": 4.04, "c": 7.194}, "sites": [["Th", "2d", "1/3", "2/3", 0.2966], ["N", "2d", "1/3", "2/3", 0.6259], ["Se", "1a", 0, 0, 0]], "relaxed_in": "r²SCAN", "starting_structure": "a calculated one from the Materials Project"}, "values": {"electron_mass_mₑ": 0.62, "electron_masses_by_direction_mₑ": {"in the ab plane": 0.57, "along c": 0.74}, "electron_density_of_states_mass_mₑ": 0.6, "effective_density_of_conduction_states_at_300_K_per_cm3": 1.2e+19, "conduction_bottom_at": "Γ", "distance_to_the_next_conduction_band_eV": 1.65, "hole_mass_mₑ": 1.0, "hole_masses_by_direction_mₑ": {"in the ab plane": 0.68, "along c": "over 50"}, "hole_density_of_states_mass_mₑ": 2.8, "effective_density_of_valence_states_at_300_K_per_cm3": 1.2e+20, "valence_top_at": "K", "distance_to_the_next_valence_band_eV": 0.71}, "ground_state": {"method": "r²SCAN", "program": "dft", "energy_above_hull_meV_per_atom": 0, "magnetic_order": "none"}, "notes_on_the_results": {"notes": ["Holes, whose edge lies at K: 0.68 mₑ in the ab plane and 50 along c, with a harmonic mean of 1.02. Their density-of-states mass, with all bands and valleys, is 2.84 mₑ. At the edge's own wavevector, the next band lies 1.64 eV lower. Among the states within 0.1 eV of the edge, that vertical distance falls to about 0.71 eV.", "With spin–orbit coupling the valence top is at H, so the holes' masses may differ from these.", "The remaining notes are on the crystal's structure and ground state.", "Learned potentials relaxed some other structures of this formula and put them higher, and DFT didn't calculate them, so one may still be lower."]}, "run_times": {"this_property": ["r²SCAN single point with band energies, 5 runs (5 atoms, 144 k-points): from 8 s (bands at 69 k-points) to 13 s (bands at 320 k-points) on 4 vCPUs (AMD EPYC), summing to 53 s.", "BoltzTraP2, band interpolation and Boltzmann transport (5 atoms, 2 bands, 453 irreducible k-points): 5 s on 4 vCPUs (Intel Xeon).", "Together these used 3.9 vCPU-minutes."]}}